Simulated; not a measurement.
{"formula": "BiScO3", "space_group": "C2/c", "property": "point defect", "of": {"defect": "interstitial O"}, "method": {"name": "r²SCAN supercell at one k-point, searched from several starting structures in PBEsol, corrected for its size, and set against HSE06's band edges", "program": "VASP 6.6.1, with our DFT code for the band edges and the permittivity, and pydefect 0.10.1 for the correction", "known_error": "This sort of defect wasn't checked systematically, but donors' levels deeper than 0.1 eV were 0.4 eV from measured ones on average, and anion vacancies' 0.6 eV; formation energies were 0.5 eV off for Schottky and Frenkel pairs, nearly all in halides, and a like calculation of neutral oxygen vacancies was 0.8 eV off."}, "notes": ["Charges from +4 to −2 were calculated, in a supercell of 60 atoms whose images lie 9.9 Å apart. There, at one mean-value k-point, away from Γ, VASP relaxed 22 defect structures with PBEsol, and then, with r²SCAN, the best at each charge that the defect held. A relaxation stops, often at its first step in the second functional, once it is predicted to gain under 4 meV more in the first or 8 meV in the second, and that gain is counted. One that runs out of steps may have up to 50 meV left. The size correction (after Kumagai and Oba) uses a static permittivity of 22 to 55 by axis.", "The band edges are HSE06's, by our DFT code, 3.9 eV apart. Aligned by the mean electrostatic potential, HSE06's valence-band top lies 0.48 eV below r²SCAN's, and its conduction-band bottom 0.19 eV above r²SCAN's, whose gap is 3.21 eV with the supercell's settings. These values leave out spin–orbit coupling, which narrows the ground state's gap by 0.28 eV. Unless it is said below, a deep level stays put while those edges move, so its depth changes by that edge's shift.", "Each charge's spin was chosen in PBEsol, at a k-point that splits degenerate levels, so a higher one may be the true one. Only its likeliest places were calculated, so a lower one may have been missed. Only the nearest neighbours are listed, so longer bonds may be left out.", "The remaining notes are on the crystal's structure and ground state.", "With spin–orbit coupling a gap in r²SCAN is usually too narrow, so it needn't be nearer the real one than the gap without."], "caution": "Some of these results are doubtful; see the notes after them.", "values": {"stable_charges": null, "transition_levels": null, "formation_energy_with_fermi_level_at_valence_band_top_eV": null, "formation_energy_with_fermi_level_in_mid_gap_eV": null}, "structure": {"cell": {"a": 9.889, "b": 5.834, "c": 10.063, "beta": 108.47}, "sites": [["Bi", "8f", 0.1354, 0.1826, 0.6337], ["Sc", "4c", 0.25, 0.25, 0], ["Sc", "4e", 0, 0.2479, 0.25], ["O", "8f", 0.0809, 0.182, 0.082], ["O", "8f", 0.1474, 0.0317, 0.8344], ["O", "8f", 0.1602, 0.4642, 0.3673]], "relaxed_in": "r²SCAN", "starting_structure": "a calculated one from the Materials Project"}, "ground_state": {"method": "r²SCAN", "program": "our DFT code", "energy_above_hull_meV_per_atom": 25, "magnetic_order": "none"}, "notes_on_the_results": {"notes": ["The defect's levels aren't settled, since at a charge of +4 the whole cell rearranged. Started from the same rearrangement, the perfect supercell gains nothing that matters in PBEsol, so the rearrangement is the defect's own, and reaches too far for this cell.", "The study goes on without counting those runs of the defect, so none of the numbers below is settled. That leaves no calculated state at a charge of +4, though one there may be stable. It may lie far lower, so any formation energy below may be far too high, and any charge beyond those that were calculated is a guess. As the Fermi level rises through the gap, the defect's charge goes from +3 to +2, then 0, then −2. (+3/+2) lies 0.70 eV above the valence-band top and 3.19 eV below the conduction-band bottom. (+2/0) lies 0.77 eV above the valence-band top and 3.12 eV below the conduction-band bottom. It takes more than one electron at once, but there the charge +1 lies 0.10 eV higher, so near that a negative U isn't shown. (0/−2) lies 1.76 eV above the valence-band top and 2.13 eV below the conduction-band bottom. It takes more than one electron at once (negative U), and there the charge −1 lies 0.26 eV higher.", "At a charge of −2, it has 2 Sc at 2.13 to 2.29 Å, 2 Bi at 2.17 to 2.30 Å and 3 O at 2.38 to 2.55 Å, and 2 O atoms have moved 0.7 to 0.8 Å away from it. At a charge of 0, it has 1 O at 1.50 Å. At a charge of +2, it has 1 O at 1.50 Å, and one O atom has moved 0.8 Å away from it. At a charge of +3, with one unpaired electron and 69% of the atoms' spin on five O and one Bi, it has 1 O at 1.46 Å, and one O atom has moved 0.8 Å away from it.", "Formation energy, not settled: 1.47 eV with the Fermi level in mid-gap (−0.40 eV at the valence-band top and −2.42 eV at the conduction-band bottom), under the conditions of growth that favour the defect most, with a chemical potential, counted from the element at 0 K, of −1.10 eV for O, in equilibrium with O₂ gas at 1000 K and 1 bar. Under the conditions that favour it least, it costs 1.04 eV more. Where the energy is below zero, the defect would form until it had moved the Fermi level. These energies put the crystal 25 meV per atom above its competing phases of other formulas, which is within the functional's error, so it is taken as level with them, which narrows the chemical potentials' range or fixes them.", "At a charge of −1 the defect can capture a hole from the valence-band top, which frees 2.02 eV. Its luminescence isn't settled, since its levels aren't, so these numbers are only for information. The atoms then move, by 3.6 amu^½ Å in mass-weighted distance, and give 1.73 eV to phonons, so the emission peaks at 0.28 eV. Of that relaxation, 0.26 eV is the correction for the cell's size, mostly for the ions' polarisation beyond it. The motion and its forces are only those within the cell. By the forces that set off that motion, the phonons' mean energy is 22 meV, and so the Huang–Rhys factor is 80. That makes the band 0.46 eV wide at half its height in the cold, and 0.73 eV at 300 K. The two states' parabolas cross 0.01 eV up, which is the classical barrier to capture without light. Any error in HSE06's gap passes into these energies. This capture is at the level (0/−1), 2.02 eV above the valence-band top and 1.87 eV below the conduction-band bottom. That isn't among the levels above, since the state at a charge of −1 misses being stable by 0.26 eV where it comes nearest. In that state, with one unpaired electron and 87% of the atoms' spin on two O, it has 1 O at 2.06 Å, 2 Sc at 2.14 to 2.23 Å and 2 Bi at 2.39 to 2.50 Å, and one O atom has moved 0.9 Å away from it.", "At a charge of +4 and +2 at least one starting structure didn't settle, or rearranged the whole cell, and is left out.", "These further numbers aren't settled. A state at a charge of +4 isn't counted, since the whole cell rearranged. If it is counted, then by r²SCAN's own states, at +4, +3, +2, +1, 0, −1 and −2, (+4/+2) lies 0.72 eV above the valence-band top.", "The remaining notes are on the crystal's structure and ground state.", "The crystal's relaxation began in space group Cc with 20 atoms in the primitive cell, and ended within 0.03 Å of the higher symmetry of space group C2/c.", "Without spin–orbit coupling, a wide gap in r²SCAN of an oxide of Bi is typically within about 10% of the measured edge of absorption."]}, "run_times": {"this_property": ["Our DFT code, r²SCAN single point (20 atoms, 32 k-points): 11 s on 4 vCPUs (AMD EPYC).", "Our DFT code, r²SCAN single point (20 atoms, 192 k-points): 18 s on 16 vCPUs (AMD EPYC).", "Our DFT code, HSE06 single point with band energies (20 atoms, 24 k-points, bands at 1 k-point): 76 s on 16 vCPUs (AMD EPYC).", "Our DFT code, r²SCAN single point with band energies (20 atoms, 64 k-points, bands at 4 k-points): 17 s on 4 vCPUs (AMD EPYC).", "Our DFT code, r²SCAN DFPT Γ-point phonons, permittivity and Born charges with their ground state (20 atoms, 32 k-points, further k-points of its own for the field's response): 2.5 min on 4 vCPUs (AMD EPYC 9R45).", "Our DFT code, r²SCAN DFPT Γ-point phonons with their ground state (20 atoms, 147 k-points): 7 s on one H100 GPU.", "pydefect, finite-size charge corrections, 31 runs: 2 to 3 s each on 4 vCPUs, summing to 81 s.", "Its runs, timed or not, include those on the perfect crystal, and any on an element, but not those behind its hull of competing phases."]}}